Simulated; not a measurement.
{"formula": "RaCa2(CO3)2F2", "space_group": "Cmcm", "property": "spin–orbit splittings at the band edges", "method": {"name": "r²SCAN with spin–orbit coupling", "program": "dft", "known_error": "In our tests on 11 semiconductors with no atom heavier than tellurium, r²SCAN's split-off energies were typically 5% under the measured ones (in Carrier and Wei, arXiv:cond-mat/0403409), while its gaps are usually too narrow, and its spin splittings have had only one test against measurement (Sakano et al., arXiv:1205.3005)."}, "notes": ["The bands, and so the gap, were made self-consistent with spin–orbit coupling, with no atom moved.", "The crystal has an inversion, which with time reversal keeps every level twofold, so no band's spins are split.", "Coordinates of k are in the reciprocal axes of the conventional cell.", "The remaining notes are on the crystal's structure and ground state.", "Nearly all the compounds of Ra from which the hull is built are copies of like elements' compounds, so a missing competing phase is likelier than usual.", "The gap in r²SCAN is typically 20 to 30% too narrow, by our tests."], "values": {"r²SCAN_gap_without_the_coupling_eV": 5.48, "r²SCAN_gap_with_the_coupling_eV": 5.48, "valence_top_at": "zone-boundary point k = (1, 0, 0)", "conduction_bottom_at": "Γ", "valence_spin_splitting_meV": 0, "valence_spin_splitting_coefficient_α_eV_Å": 0, "conduction_spin_splitting_meV": 0, "conduction_spin_splitting_coefficient_α_eV_Å": 0}, "structure": {"cell": {"a": 12.633, "b": 5.903, "c": 9.495}, "sites": [["Ra", "4c", 0, 0.005, 0.25], ["Ca", "8e", 0.3533, 0, 0], ["C", "8g", 0.245, 0.6554, 0.25], ["O", "8g", 0.1433, 0.6268, 0.25], ["O", "16h", 0.2051, 0.1643, 0.1324], ["F", "8f", 0, 0.2691, 0.4952]], "relaxed_in": "r²SCAN", "starting_structure": "a guess, made by putting other elements into another crystal's structure, with its cell estimated from like compounds, by learned potentials and a fit to DFT's volumes"}, "ground_state": {"method": "r²SCAN", "program": "dft", "energy_above_hull_meV_per_atom": 0, "magnetic_order": "none"}, "notes_on_the_results": {"notes": ["Without the coupling, neither edge is a threefold level that lies clear of the other bands, so no split-off energy is given."]}, "run_times": {"this_property": ["r²SCAN+SOC single point with band energies (26 atoms, 32 k-points, with a search for the band edges over many further k-points): 9.1 min on 16 vCPUs (Intel Xeon)."]}}